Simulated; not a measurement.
{"formula": "RbBa2CrCl8", "space_group": "P-1", "property": "altermagnetism and spin splitting", "method": {"name": "r²SCAN+U+rVV10 (U = 1 eV on Cr)", "program": "dft", "known_error": "Its classing of a given order agreed with a second analysis for all 137 antiferromagnets in our tests, so it is as sure as the calculated order and structure."}, "notes": ["The remaining notes are on the crystal's structure and ground state.", "In our tests on five chlorides and bromides, the gap in r²SCAN with a U was up to 1.5 eV too narrow.", "r²SCAN+U+rVV10 can choose the wrong magnetic order, or give one to a crystal that really has none."], "caution": "The crystal's structure or ground state is in some doubt; see the notes after the results.", "values": {"is_altermagnet": false, "largest_spin_moment_within_a_sphere_μB": 2.73}, "structure": {"cell": {"a": 6.63, "b": 6.118, "c": 9.073, "alpha": 66.85, "beta": 88.12, "gamma": 83.05}, "sites": [["Rb", "1a", 0, 0, 0], ["Ba", "2i", 0.4765, 0.6146, 0.7144], ["Cr", "1g", 0, 0.5, 0.5], ["Cl", "2i", 0.0133, 0.4071, 0.2708], ["Cl", "2i", 0.2379, 0.7693, 0.3811], ["Cl", "2i", 0.2673, 0.1884, 0.623], ["Cl", "2i", 0.6027, 0.7607, 0.9693]], "relaxed_in": "r²SCAN+U+rVV10 (U = 1 eV on Cr)", "starting_structure": "a calculated one from the Alexandria database"}, "ground_state": {"method": "r²SCAN+U+rVV10", "program": "dft", "energy_above_hull_meV_per_atom": 64, "magnetic_order": "antiferromagnetic"}, "notes_on_the_results": {"notes": ["In the calculated order, spins are opposed in all of the Cr–Cr pairs at 6.12 Å and in all at 6.63 Å. The real crystal's pattern can be another.", "It isn't an altermagnet, since a translation takes one spin's atoms to the other's, which makes the two spins' bands the same at every k-point. None of the orders that were searched is one.", "The remaining notes are on the crystal's structure and ground state.", "The crystal's relaxation moved far from the starting structure."]}}